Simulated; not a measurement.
{"formula": "LiBaCeBr6", "space_group": "P-31c", "property": "relaxed structure and formation energy", "method": {"name": "r²SCAN+U (U = 1 eV on Ce)", "program": "dft", "known_error": "On oxides and halides of Ce and uranium in our tests, it missed measured formation enthalpies by 0.04 eV per atom on average."}, "notes": ["A learned potential took the relaxation's first steps, and DFT finished it. No distortion of lower symmetry was looked for, except any that an order of spins or orbitals brings, so the crystal may be unstable against one.", "The hull is built from a list of measured and predicted phases of these elements, in the same method. Most of those were relaxed by a learned potential and then loosely by DFT, which in a few left the potential's cell as it was.", "The energies of the metals with a U, and of O₂, F₂ and Cl₂, each have a shift that is fitted to measured formation enthalpies.", "The formation energy is relative to bcc Li, bcc Ba, Ce's fitted energy and solid Br₂.", "Our list of phases has no other structure of this formula, so none was compared.", "The electrons with a U may settle in several states, and this is the lowest that a search found in this cell. The moment on Ce is the spin alone, without the orbital moment, which opposes the spin and is usually larger.", "In our tests on UO₂, CeO₂ and CeF₃, the gap in r²SCAN+U was about 1 to 3 eV too narrow (against the measured gaps in Chen and Kaltsoyannis, J. Phys. Chem. C 126, 11426, 2022; Lukens et al., Chemical Science, 2023; and Itoh et al., Journal of Luminescence, 2009).", "r²SCAN+U can choose the wrong magnetic order, or give one to a crystal that really has none."], "caution": "Some of these results are doubtful; see the notes after them.", "structure": {"cell": {"a": 7.309, "c": 14.013}, "sites": [["Li", "2c", "1/3", "2/3", 0.25], ["Ba", "2b", 0, 0, 0], ["Ce", "2d", "2/3", "1/3", 0.25], ["Br", "12i", 0.0146, 0.3682, 0.1339]], "relaxed_in": "r²SCAN+U (U = 1 eV on Ce)", "before_relaxation": {"source": "a calculated one from the Alexandria database", "space_group": "P-31c", "cell": {"a": 7.351, "c": 14.173}, "sites": [["Li", "2c", "1/3", "2/3", 0.25], ["Ba", "2b", 0, 0, 0], ["Ce", "2d", "2/3", "1/3", 0.25], ["Br", "12i", 0.013, 0.3672, 0.1351]]}}, "values": {"formation_energy_eV_per_atom": -2.189, "energy_above_hull_meV_per_atom": 45, "band_gap_eV": 2.14, "gap_is_direct": true, "least_direct_gap_eV": 2.14, "density_g_per_cm3": 3.91, "volume_Å3_per_atom": 36.02, "magnetic_order": "ferromagnetic", "kind_of_order_is_decided_in_this_method": false, "net_moment_μB_per_formula_unit": 1.0, "dimensions_of_bonding": 3, "is_polar": false, "nearest_neighbours_Å": {"Li–Br": 2.78, "Ce–Br": 2.92, "Ba–Br": 3.24}, "neighbours": {"Li": "6 Br at 2.78 Å [LiBr₆ octahedron, angles 87 to 95°]", "Ba": "6 Br at 3.24 Å [BaBr₆ octahedron]", "Ce": "6 Br at 2.92 Å [CeBr₆ octahedron, angles 82 to 95°]", "Br": "1 Li at 2.78 Å, 1 Ce at 2.92 Å and 1 Ba at 3.24 Å"}, "lowest_mixture_of_other_formulas": [{"formula": "CeBr3", "space_group": "P6_3/m", "share_of_atoms": 0.444, "formation_energy_eV_per_atom": -2.246, "structure_is_from": "the Materials Project"}, {"formula": "BaBr2", "space_group": "Pnma", "share_of_atoms": 0.333, "formation_energy_eV_per_atom": -2.547, "structure_is_from": "the Materials Project"}, {"formula": "LiBr", "space_group": "P6_3mc", "share_of_atoms": 0.222, "formation_energy_eV_per_atom": -1.743, "structure_is_from": "the Materials Project"}], "energy_above_that_mixture_meV_per_atom": 45}, "notes_on_the_results": {"notes": ["Through its 6 Br, Li shares edges with 3 Ce, and corners with 6 Ba. Through its 6 Br, Ba shares corners with 6 Li and 6 Ce. Through its 6 Br, Ce shares edges with 3 Li, and corners with 6 Ba.", "The LiBr in the mixture lies 7 meV per atom below its usual form, which is in space group Fm-3m (COD 9008664).", "The magnetic order is undecided, since the lowest states are too close to rank with confidence. The spins lie 7.3 Å or more apart and hardly couple, so they would be paramagnetic at all but the lowest temperatures.", "Occupations of the f shells' natural orbitals, out of 1 for each spin, with U = 1 eV on Ce: Ce, majority 1.00, 0.04, 0.03 × 2, 0.01 × 3 and minority 0.02 × 3, 0.01 × 3, 0.00.", "The band gap is direct, at M. Both edges of the gap belong to the majority spin."]}, "run_times": {"relaxation_and_ground_state": ["The learned potential PET-MAD, first guess at the structure, which DFT may not use (18 atoms): 11 s on 4 vCPUs (AMD EPYC).", "r²SCAN+U single point, 7 runs (18 atoms): from 35 s (12 k-points, spin-polarised, light settings) to 1.7 min (32 k-points, spin-polarised) on 4 vCPUs (Intel Xeon), summing to 8.4 min.", "r²SCAN+U single point, 4 runs (36 atoms, 16 k-points, spin-polarised, light settings): 20 s to 1.7 min each on 16 vCPUs (Intel Xeon), summing to 3.7 min.", "r²SCAN+U search for the lowest filling of the orbitals, 2 runs (18 atoms, spin-polarised, light settings): 27 s (4 k-points) and 4.5 min (2×2×2 k-mesh) on 4 vCPUs (Intel Xeon).", "r²SCAN+U relaxation, 3 runs (18 atoms, spin-polarised): from 87 s (75 k-points, 2 steps) to 1.8 min (32 k-points, 7 steps) on 16 vCPUs (Intel Xeon), summing to 4.8 min.", "r²SCAN+U single point with band energies, 2 runs (18 atoms, 75 k-points, spin-polarised): 31 s (bands at 12 k-points) and 77 s (bands at 31 k-points) on 16 vCPUs (Intel Xeon).", "Together these used 3.7 vCPU-hours."]}}